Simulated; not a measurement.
{"formula": "La4GeAs2S", "space_group": "P2/m", "property": "Bader charges", "method": {"name": "r²SCAN+rVV10, with Bader's analysis of the density", "program": "our DFT code", "known_error": "In our tests on over 100 crystals, our DFT code's and VASP's mean charges of an element differed by 0.01 e in the median, and by about 0.3 e at most, in perchlorates, where our DFT code's match a calculation with all the electrons."}, "notes": ["Sites are numbered by element in the order of the structure's list, and are given only where an element's atoms differ by 0.05 e or more.", "A Bader charge is not an oxidation state: in a salt it's usually smaller, and in an alloy it also counts how the atoms share the space.", "Our own script averages the atoms' charges, and gives any maximum of the density on a bond between two like atoms of a non-metal or metalloid to those atoms.", "Electrons between the atoms, as in an electride, count as an atom's unless the density has a maximum there."], "structure": {"cell": {"a": 7.498, "b": 4.328, "c": 7.513, "beta": 109.38}, "sites": [["La", "2m", 0.248, 0, 0.7499], ["La", "2n", 0.2506, 0.5, 0.2495], ["Ge", "1a", 0, 0, 0], ["As", "1f", 0, 0.5, 0.5], ["As", "1g", 0.5, 0, 0.5], ["S", "1e", 0.5, 0.5, 0]], "relaxed_in": "r²SCAN+rVV10", "starting_structure": "a calculated one from the Alexandria database"}, "values": {"mean_charges_e": {"La": 1.63, "Ge": -1.73, "As": -1.68, "S": -1.43}, "charges_of_unlike_sites_e": {"La1": 1.67, "La2": 1.6, "As1": -1.71, "As2": -1.65}, "mean_basin_volumes_Å3": {"La": 23.2, "Ge": 35.9, "As": 35.1, "S": 31.0}}, "ground_state": {"method": "r²SCAN+rVV10", "program": "our DFT code", "energy_above_hull_meV_per_atom": 20, "magnetic_order": "none"}, "run_times": {"this_property": ["Our DFT code, r²SCAN+rVV10 single point with Bader charges (8 atoms, 384 k-points): 18 s on 16 vCPUs (AMD EPYC)."]}}